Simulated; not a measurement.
{"material": "amorphous SiO₂/largely crystalline HfO₂ with an oxide layer of 50% Nb and 50% Ta", "family": "dipole layers between amorphous silica and largely crystalline hafnia", "design": {"dopant": "Nb", "codopant": "Ta", "share": 50}, "added_cations_1e14_per_cm2": {"Nb": 3.63, "Ta": 3.63}, "method": "Learned potentials made this structure. NEP89 quenched the two films, and PET-MAD relaxed them, and then, with every mass set to 25 u, melted the middle of the stack at 5000 K, held it at 3200 K for 4.5 ps, cooled it to 1400 K in 9 ps and then to 100 K, and relaxed it. r²SCAN at 500 eV (PAW, Γ point, dipole correction) then relaxed it for up to 12 steps, towards 0.12 eV/Å. Atoms tagged 0 stayed where the potentials put them, and those tagged 2 moved as one body. The undoped stacks' and crystalline oxides' values were calculated beforehand in the DFT code, with the same PAW files. A threshold shift is the vacuum step of a blank, which is the same stack with a layer of HfO₂, less this stack's.", "check_against_measurements": "This method missed its check: for six elements, differences between mean shifts were 0.32 V off, where 0.25 was allowed and predicting no change gives 0.44. That supports a large change's direction, and not its size. The other quantities are unchecked. No measured shift was compared for Nb.", "limits": "There is no silicon channel, gate metal or fixed charge, and the layer was put at the interface by hand. The potentials have no explicit long-range electrostatics. PET-MAD's energies favour large dipoles more than r²SCAN's do, so it probably exaggerates differences between layers. The slab's free faces can set its gap. The melt's height is fixed by an assumed volume for each oxide, which the added thickness mostly repeats.", "note": "This is one small glass. Its step scatters from glass to glass by 0.6 to 1.2 V, depending on the layer, so only the mean of many is a prediction. A state's shares are as the DFT code divides it among the atoms, and another division would give other shares.", "zero_of_the_shifts": "The blank only adds HfO₂ to HfO₂, which should shift nothing, yet its vacuum step lies 0.26 ± 0.05 V from that of the stack with no layer, for an unknown cause. So the zero of these shifts is unsure by about that much, and those from the blank were mostly more negative than the measured ones. This layer's mean shift is negative from the blank and positive from the stack with no layer, so the calculation doesn't show which way it moves a threshold.", "threshold_shift_of_all_cells_V": {"mean": -0.201, "standard_error": 0.067, "cells": 128, "mean_from_the_stack_with_no_layer": 0.063}, "r2SCAN": {"vacuum_step_hafnia_less_silica_eV": -1.786, "slab_gap_eV": 3.198, "highest_filled_state_shares": {"O": 0.95, "Si": 0.0, "Hf": 0.05, "Ta": 0.0, "Nb": 0.0}, "lowest_empty_state_shares": {"O": 0.32, "Si": 0.0, "Hf": 0.04, "Ta": 0.03, "Nb": 0.61}, "threshold_shift_V": -0.599, "largest_force_left_eV_per_angstrom": 0.091, "dopants": {"Nb": {"effective_coordination_number": 4.41, "oxygen_bond_angstrom": 1.901, "share_of_its_oxygens_on_Si": 0.11, "share_of_its_oxygens_on_Hf": 0.67}, "Ta": {"effective_coordination_number": 4.87, "oxygen_bond_angstrom": 1.928, "share_of_its_oxygens_on_Si": 0.29, "share_of_its_oxygens_on_Hf": 0.47}}, "Si_O_Si_bridges": 44, "oxygens_on_one_Si": 8, "O_O_bonds": 0}, "structure_from_the_learned_potentials": {"cell_angstrom": [10.5, 10.5, 30.0], "elements": "O Si Si Si O O O Si O O O Si Si O Si O Si Si Si O Si O O Si O O O Si Si O O O O O Si O O Si O O Si O O O O Si O O Si O O O O Si O Si O O O Si Si O O Si O O O O O O O O Hf O O Hf O O O O Hf O O Hf Hf O Hf O O O Hf O Hf O O O O O Hf O Hf O O O Hf O O Hf O O Hf Hf O O Hf O O O O Hf Hf O O O O Hf O Hf O O Hf O O O Hf O O O Hf O Hf O O Hf Ta O Nb O Ta O O O O Nb O O O Nb Ta Nb O O O O O O Ta O O O O O", "tags": "1110001111100100011011100101100111000101100000110010101100000111001000012121221112122112221111122121211122121111212222112211112222121122222211211111111111111111111111111111", "positions_angstrom": [[6.848, 5.082, 12.88], [4.584, 2.605, 13.663], [6.354, 7.429, 9.281], [1.159, 3.825, 6.073], [6.919, 7.622, 6.088], [6.469, 1.469, 6.31], [10.085, 4.097, 9.989], [9.554, 2.693, 10.629], [7.606, 9.002, 14.761], [5.92, 5.261, 16.205], [3.627, 10.2, 11.278], [8.874, 3.632, 6.398], [10.361, 4.846, 8.574], [3.861, 4.055, 9.911], [3.841, 4.795, 5.877], [1.033, 4.197, 7.66], [7.846, 0.888, 6.987], [7.371, 0.956, 10.12], [4.648, 9.966, 10.045], [4.77, 3.497, 5.478], [6.228, 6.247, 11.926], [9.953, 1.455, 9.675], [4.42, 1.007, 13.477], [8.081, 8.376, 6.972], [1.217, 0.791, 8.31], [8.625, 0.538, 16.202], [1.856, 8.238, 7.49], [3.232, 0.123, 12.798], [0.285, 0.081, 9.453], [8.982, 2.022, 6.692], [10.392, 9.069, 8.942], [3.269, 3.237, 14.361], [5.412, 8.526, 10.029], [6.884, 6.421, 10.438], [2.26, 1.358, 7.207], [3.602, 4.779, 7.476], [3.718, 9.927, 8.7], [9.434, 9.897, 11.91], [2.317, 4.683, 5.284], [7.908, 2.44, 10.64], [3.895, 4.455, 11.467], [7.567, 8.204, 8.532], [1.594, 2.268, 6.058], [10.159, 4.002, 5.447], [4.715, 6.122, 5.555], [6.066, 3.047, 6.361], [0.279, 2.071, 14.707], [5.762, 0.67, 10.162], [0.318, 7.854, 7.966], [0.245, 6.421, 8.739], [0.318, 10.07, 11.036], [8.157, 9.908, 6.431], [10.321, 2.569, 12.056], [4.162, 3.597, 8.418], [8.125, 10.36, 11.061], [7.897, 7.949, 13.556], [7.372, 3.883, 5.836], [3.384, 2.216, 8.019], [7.768, 0.681, 8.573], [3.17, 9.232, 7.324], [5.41, 7.195, 6.565], [4.679, 5.867, 11.67], [4.68, 3.234, 12.165], [0.354, 1.511, 13.19], [5.585, 6.609, 8.08], [2.811, 0.039, 6.43], [1.864, 1.01, 12.847], [9.612, 7.793, 6.845], [8.996, 4.578, 7.721], [4.389, 8.449, 6.633], [5.712, 3.369, 7.933], [9.044, 8.446, 12.504], [4.223, 10.492, 24.287], [2.456, 4.65, 12.212], [5.696, 10.493, 22.902], [3.355, 0.079, 20.613], [2.931, 8.749, 24.659], [8.216, 6.991, 22.708], [4.796, 1.46, 16.397], [4.232, 2.15, 20.409], [0.666, 1.456, 19.132], [8.219, 3.492, 22.709], [4.604, 10.422, 18.836], [4.224, 3.492, 24.29], [6.808, 5.245, 23.194], [4.256, 8.726, 20.696], [9.936, 6.496, 15.715], [5.691, 6.993, 22.9], [0.124, 1.742, 24.71], [0.124, 8.743, 24.712], [4.242, 5.659, 17.378], [7.034, 5.073, 21.134], [8.948, 3.49, 20.792], [7.011, 1.97, 21.097], [2.881, 4.695, 18.734], [2.97, 10.493, 22.701], [5.371, 8.741, 24.715], [1.738, 8.954, 21.124], [9.475, 3.492, 24.29], [8.611, 3.351, 14.325], [1.557, 5.247, 23.188], [1.8, 1.633, 20.969], [1.864, 5.372, 21.169], [8.398, 5.278, 16.246], [1.561, 1.744, 23.187], [0.44, 6.995, 22.897], [5.499, 4.227, 18.438], [6.811, 1.742, 23.195], [2.05, 10.372, 19.048], [9.539, 8.402, 20.415], [5.728, 8.734, 19.179], [8.317, 6.717, 20.586], [5.695, 3.493, 22.903], [2.293, 2.128, 17.822], [1.56, 8.745, 23.186], [0.444, 10.494, 22.896], [0.122, 5.244, 24.713], [5.369, 5.244, 24.716], [7.44, 10.004, 18.696], [2.666, 3.622, 20.578], [9.473, 6.993, 24.29], [8.222, 10.486, 22.709], [4.784, 6.889, 18.972], [9.127, 8.063, 16.926], [0.782, 3.518, 19.519], [8.519, 10.258, 20.332], [2.968, 3.495, 22.706], [9.478, 10.49, 24.289], [8.182, 5.245, 24.663], [8.184, 1.745, 24.664], [0.823, 8.698, 19.444], [2.928, 5.248, 24.659], [8.486, 6.603, 14.25], [9.606, 1.589, 20.523], [6.809, 8.743, 23.193], [2.964, 7.002, 22.704], [0.443, 3.495, 22.897], [2.932, 1.745, 24.658], [4.22, 6.994, 24.288], [5.372, 1.742, 24.716], [3.331, 6.761, 20.528], [2.036, 7.247, 19.059], [8.182, 8.742, 24.666], [5.801, 3.5, 20.36], [9.197, 2.247, 15.88], [10.348, 2.655, 17.352], [1.367, 4.139, 17.646], [0.929, 7.871, 15.412], [7.195, 4.488, 14.656], [2.644, 4.748, 16.284], [7.633, 6.3, 18.727], [7.822, 3.542, 19.175], [6.511, 7.614, 12.769], [3.57, 0.728, 17.339], [0.504, 5.146, 14.587], [6.192, 8.53, 17.15], [7.011, 8.661, 20.872], [2.705, 8.252, 15.218], [7.262, 4.7, 17.73], [7.804, 9.28, 16.665], [9.651, 5.334, 20.709], [4.339, 4.875, 20.833], [2.767, 9.919, 16.261], [3.051, 6.526, 14.165], [3.734, 7.37, 16.486], [3.08, 9.246, 13.631], [2.278, 4.874, 14.13], [5.907, 3.126, 14.432], [10.038, 10.296, 18.856], [0.246, 5.534, 17.392], [7.6, 3.066, 16.608], [9.743, 0.316, 13.205]]}, "structure_after_r2SCAN": {"cell_angstrom": [10.5, 10.5, 30.0], "elements": "O Si Si Si O O O Si O O O Si Si O Si O Si Si Si O Si O O Si O O O Si Si O O O O O Si O O Si O O Si O O O O Si O O Si O O O O Si O Si O O O Si Si O O Si O O O O O O O O Hf O O Hf O O O O Hf O O Hf Hf O Hf O O O Hf O Hf O O O O O Hf O Hf O O O Hf O O Hf O O Hf Hf O O Hf O O O O Hf Hf O O O O Hf O Hf O O Hf O O O Hf O O O Hf O Hf O O Hf Ta O Nb O Ta O O O O Nb O O O Nb Ta Nb O O O O O O Ta O O O O O", "tags": "1110001111100100011011100101100111000101100000110010101100000111001000012121221112122112221111122121211122121111212222112211112222121122222211211111111111111111111111111111", "positions_angstrom": [[6.986, 5.046, 12.821], [4.675, 2.574, 13.629], [6.362, 7.42, 9.273], [1.159, 3.825, 6.073], [6.919, 7.622, 6.088], [6.469, 1.469, 6.31], [10.096, 4.1, 9.989], [9.567, 2.69, 10.614], [7.654, 9.014, 14.695], [6.1, 5.251, 16.154], [3.667, 10.182, 11.268], [8.874, 3.632, 6.398], [10.361, 4.846, 8.574], [3.866, 4.056, 9.908], [3.841, 4.795, 5.877], [1.033, 4.197, 7.66], [7.846, 0.888, 6.987], [7.393, 0.955, 10.122], [4.672, 9.956, 10.028], [4.77, 3.497, 5.478], [6.309, 6.206, 11.903], [9.944, 1.452, 9.654], [4.493, 0.973, 13.469], [8.081, 8.376, 6.972], [1.217, 0.791, 8.31], [8.806, 0.508, 16.146], [1.856, 8.238, 7.49], [3.292, 0.108, 12.783], [0.285, 0.084, 9.439], [8.982, 2.022, 6.692], [10.392, 9.069, 8.942], [3.382, 3.224, 14.348], [5.422, 8.51, 10.029], [6.921, 6.4, 10.405], [2.26, 1.358, 7.207], [3.602, 4.779, 7.476], [3.718, 9.927, 8.7], [9.481, 9.908, 11.906], [2.317, 4.683, 5.284], [7.922, 2.443, 10.641], [3.954, 4.421, 11.464], [7.567, 8.204, 8.532], [1.594, 2.268, 6.058], [10.159, 4.002, 5.447], [4.715, 6.122, 5.555], [6.066, 3.047, 6.361], [0.414, 2.103, 14.654], [5.787, 0.652, 10.162], [0.318, 7.854, 7.966], [0.245, 6.421, 8.739], [0.354, 10.091, 11.021], [8.157, 9.908, 6.431], [10.376, 2.545, 12.014], [4.162, 3.597, 8.418], [8.159, 10.376, 11.08], [7.972, 7.932, 13.525], [7.372, 3.883, 5.836], [3.384, 2.216, 8.019], [7.768, 0.681, 8.573], [3.17, 9.232, 7.324], [5.41, 7.195, 6.565], [4.757, 5.816, 11.695], [4.746, 3.181, 12.123], [0.433, 1.509, 13.148], [5.585, 6.609, 8.08], [2.811, 0.039, 6.43], [1.941, 1.015, 12.8], [9.612, 7.793, 6.845], [8.996, 4.578, 7.721], [4.389, 8.449, 6.633], [5.712, 3.369, 7.933], [9.109, 8.442, 12.474], [4.457, 10.455, 24.236], [2.519, 4.608, 12.206], [5.929, 10.456, 22.851], [3.576, 0.053, 20.57], [3.164, 8.712, 24.608], [8.45, 6.954, 22.657], [5.036, 1.438, 16.4], [4.441, 2.121, 20.356], [0.882, 1.4, 19.06], [8.453, 3.455, 22.658], [4.837, 10.409, 18.829], [4.457, 3.455, 24.239], [7.041, 5.208, 23.142], [4.492, 8.696, 20.666], [10.063, 6.482, 15.69], [5.924, 6.956, 22.849], [0.358, 1.705, 24.659], [0.358, 8.706, 24.661], [4.412, 5.628, 17.343], [7.236, 5.035, 21.08], [9.128, 3.397, 20.729], [7.243, 1.989, 21.048], [3.06, 4.635, 18.67], [3.204, 10.456, 22.65], [5.605, 8.704, 24.664], [1.961, 8.912, 21.067], [9.709, 3.455, 24.239], [8.692, 3.272, 14.26], [1.791, 5.21, 23.137], [2.011, 1.593, 20.914], [2.084, 5.34, 21.112], [8.597, 5.161, 16.172], [1.794, 1.707, 23.136], [0.673, 6.959, 22.846], [5.684, 4.211, 18.385], [7.044, 1.705, 23.144], [2.289, 10.335, 18.993], [9.787, 8.305, 20.313], [5.938, 8.703, 19.145], [8.547, 6.642, 20.526], [5.929, 3.456, 22.852], [2.483, 2.091, 17.754], [1.793, 8.708, 23.134], [0.678, 10.457, 22.845], [0.356, 5.207, 24.662], [5.602, 5.207, 24.665], [7.657, 9.953, 18.65], [2.861, 3.59, 20.522], [9.707, 6.956, 24.238], [8.455, 10.449, 22.658], [5.0, 6.856, 18.924], [9.199, 8.03, 16.829], [0.97, 3.467, 19.467], [8.771, 10.156, 20.252], [3.202, 3.458, 22.655], [9.712, 10.453, 24.238], [8.416, 5.208, 24.612], [8.418, 1.708, 24.613], [1.078, 8.647, 19.374], [3.162, 5.212, 24.608], [8.591, 6.612, 14.245], [9.812, 1.509, 20.444], [7.043, 8.706, 23.142], [3.198, 6.965, 22.652], [0.677, 3.458, 22.846], [3.166, 1.709, 24.607], [4.454, 6.958, 24.237], [5.606, 1.705, 24.664], [3.564, 6.73, 20.493], [2.302, 7.205, 19.0], [8.416, 8.705, 24.615], [5.998, 3.481, 20.3], [9.332, 2.232, 15.84], [10.522, 2.631, 17.296], [1.513, 4.114, 17.6], [1.097, 7.848, 15.514], [7.31, 4.444, 14.595], [2.777, 4.755, 16.245], [7.853, 6.252, 18.663], [8.014, 3.51, 19.105], [6.586, 7.567, 12.754], [3.797, 0.703, 17.323], [0.596, 5.124, 14.564], [6.296, 8.581, 17.102], [7.257, 8.612, 20.829], [2.862, 8.214, 15.209], [7.448, 4.656, 17.668], [7.915, 9.284, 16.582], [9.845, 5.246, 20.692], [4.543, 4.844, 20.77], [3.029, 9.879, 16.243], [3.157, 6.497, 14.128], [3.951, 7.33, 16.421], [3.109, 9.232, 13.61], [2.372, 4.855, 14.118], [6.003, 3.102, 14.385], [10.28, 10.229, 18.783], [0.388, 5.518, 17.382], [7.718, 2.991, 16.574], [9.828, 0.306, 13.21]]}, "run_times": ["melt and quench of 2 cells with the learned potential PET-MAD, 64 runs (172 atoms): 2,566 to 5,999 s each on 4 vCPUs (AMD EPYC, Intel Xeon).", "r²SCAN relaxation, 128 runs (172 atoms): 135 to 1,030 s each on 16 vCPUs (AMD EPYC, Intel Xeon).", "HSE06 single point, 4 runs (172 atoms): 442 to 1,088 s each on 16 vCPUs (AMD EPYC, Intel Xeon)."]}